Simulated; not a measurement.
{"formula": "Ca5Sn3", "space_group": "I4/mcm", "property": "a calculation that gave no result", "of": {"calculation": "magnetocrystalline anisotropy", "settings": {"functional": "r2SCAN", "self-consistent": false}}, "method": {"name": "magnetocrystalline anisotropy, for the crystal as relaxed in r²SCAN", "program": "dft"}, "caution": "The crystal's structure or ground state is in some doubt; see the notes after the results.", "structure": {"cell": {"a": 12.541, "c": 6.249}, "sites": [["Ca", "4b", 0, 0.5, 0.25], ["Ca", "16k", 0.0838, 0.2125, 0], ["Sn", "4a", 0, 0, 0.25], ["Sn", "8h", 0.1564, 0.6564, 0]], "relaxed_in": "r²SCAN", "starting_structure": "a calculated one from the Alexandria database"}, "ground_state": {"method": "r²SCAN", "program": "dft", "energy_above_hull_meV_per_atom": 40, "magnetic_order": "ferromagnetic", "kind_of_order_is_decided_in_this_method": false}, "notes_on_the_results": {"notes": ["The anisotropy is not settled, since the spins' response to spin–orbit coupling could not be solved.", "The remaining notes are on the crystal's structure and ground state.", "Another structure of this formula, one from the Materials Project in space group I4/mcm too but with its atoms arranged differently, lies 34 meV per atom below the crystal.", "The magnetic order is undecided, since the lowest states are too close to rank with confidence. DFT often gives a metal weak moments that the real one lacks, so this one's may not be real."]}, "run_times": {"this_calculation": ["r²SCAN single point with force-theorem magnetic anisotropy, stopped by an error (16 atoms, 81 k-points, spin-polarised): 36 s on 16 vCPUs (AMD EPYC)."]}}